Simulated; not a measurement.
{"formula": "GeO2", "space_group": "C2", "property": "relaxed structure and formation energy", "method": {"name": "r²SCAN", "program": "dft", "known_error": "On oxides and halides in our tests, it missed measured formation enthalpies by 0.07 eV per atom and volumes by 1% on average. Its competing phases and elements may have used any of our builds. Put on one zero, their energies agreed within 0.13 meV per atom in nine of ten, but about one magnetic run in fifty ended in another state."}, "notes": ["A learned potential took the relaxation's first steps, and DFT finished it. No distortion of lower symmetry was looked for, except any that an order of spins or orbitals brings, so the crystal may be unstable against one.", "The hull is built from a list of measured and predicted phases of these elements, in the same method. Most of those were relaxed by a learned potential and then loosely by DFT, which in a few left the potential's cell as it was.", "A label such as Ge1 counts that element's sites, in the structure's order.", "The formation energy is relative to diamond Ge and O₂ molecules.", "The gap in r²SCAN is typically 20 to 30% too narrow, by our tests."], "values": {"formation_energy_eV_per_atom": -1.688, "energy_above_hull_meV_per_atom": 130, "cohesive_energy_eV_per_atom": 4.87, "band_gap_eV": 4.14, "gap_is_direct": true, "least_direct_gap_eV": 4.14, "density_g_per_cm3": 3.42, "volume_Å3_per_atom": 16.93, "magnetic_order": "none", "dimensions_of_bonding": 3, "is_polar": true, "nearest_neighbours_Å": {"Ge–O": 1.73}, "neighbours": {"Ge1 and Ge2": "4 O at 1.73 to 1.76 Å [GeO₄ tetrahedron]", "O1, O2, O3, O4 and O5": "2 Ge at 1.73 to 1.76 Å (114 to 136° apart)"}, "shortest_distances_of_other_pairs_Å": {"Ge–Ge": 2.96}, "lowest_mixture_of_other_formulas": [{"formula": "Ge7O16", "space_group": "P-43m", "share_of_atoms": 0.697, "formation_energy_eV_per_atom": -1.255, "structure_is_from": "the Materials Project"}, {"formula": "Ge2O3", "space_group": "R-3", "share_of_atoms": 0.303, "formation_energy_eV_per_atom": -1.557, "structure_is_from": "OQMD"}], "energy_above_that_mixture_meV_per_atom": -342}, "measured": ["Measured on GeO2 (rutile, P42/mnm): band gap 4.68 eV (10 K, optical absorption).", "Measured on GeO2 (rutile, P42/mnm): band gap 4.68 eV.", "Measured on GeO2 (phase not stated): cohesive energy 340.9 kcal/mol (atomization energy per formula unit).", "Measured on GeO2 (phase not stated): cohesive energy 5.01 eV per atom (heats of formation).", "Measured on GeO2 (rutile, P42/mnm): cohesive energy 4.928 eV per atom.", "Measured on GeO2 (tetragonal, P42/mnm): density 6.239 g/cm³ (298 K).", "Measured on GeO2 (phase not stated): density 4.25 g/cm³.", "Measured on GeO2 (tetragonal, P42/mnm): density 6.28 g/cm³ (single crystal).", "Measured on GeO2 (phase not stated): formation enthalpy -580 kJ/mol, or -2 eV/atom (298 K).", "Measured on GeO2 (hexagonal, P3121): formation enthalpy -558.35 kJ/mol, or -1.929 eV/atom (298 K).", "Measured on GeO2 (rutile, P42/mnm): optical gap 5.35 eV (direct-allowed transition).", "Measured on GeO2 (P42/mnm): volume 9.21 Å³/atom (diffraction).", "Measured on GeO2 (P42/mnm): volume 9.26 Å³/atom (diffraction).", "Measured on GeO2 (P42/mnm): volume 9.22 Å³/atom (diffraction)."], "structure": {"cell": {"a": 7.479, "b": 8.606, "c": 7.035, "beta": 116.17}, "sites": [["Ge", "4c", 0.1035, 0, 0.3628], ["Ge", "4c", 0.2019, 0.6803, 0.2177], ["O", "2a", 0, 0.6043, 0], ["O", "2b", 0, 0.889, 0.5], ["O", "4c", 0.0788, 0.132, 0.8012], ["O", "4c", 0.188, 0.8836, 0.2187], ["O", "4c", 0.1976, 0.6047, 0.4466]], "relaxed_in": "r²SCAN", "before_relaxation": {"source": "a calculated one from the Alexandria database", "space_group": "C2", "cell": {"a": 7.604, "b": 8.645, "c": 7.273, "beta": 117.3}, "sites": [["Ge", "4c", 0.1027, 0, 0.3679], ["Ge", "4c", 0.2003, 0.6813, 0.2198], ["O", "2a", 0, 0.6041, 0], ["O", "2b", 0, 0.8869, 0.5], ["O", "4c", 0.078, 0.1365, 0.7936], ["O", "4c", 0.1837, 0.8861, 0.2225], ["O", "4c", 0.1932, 0.6024, 0.4412]]}}, "notes_on_the_results": {"notes": ["Through its 4 O, each Ge shares corners with 4 Ge (Ge–O–Ge 114 to 136°).", "The crystal lies 130 meV per atom above another structure of this formula, one from the Materials Project in space group P4_2/mnm. That structure has a formation energy of −1.818 eV per atom and 9.3 Å³ per atom, and is listed with 6 atoms in its primitive cell. On its own mesh of k-points, that structure's gap is 2.5 eV in r²SCAN.", "No moments survive from a start with parallel spins.", "The band gap is direct, at Γ."]}, "run_times": {"relaxation_and_ground_state": ["The learned potential PET-MAD, first guess at the structure, which DFT may not use (12 atoms): 19 s on 4 vCPUs (AMD EPYC).", "r²SCAN single point, 2 runs (12 atoms): 14 s (45 k-points, spin-polarised) and 17 s (180 k-points) on 4 vCPUs (AMD EPYC).", "r²SCAN relaxation (12 atoms, 45 k-points, 7 steps): 18 s on 4 vCPUs (AMD EPYC).", "r²SCAN single point with band energies (12 atoms, 45 k-points, bands at 104 k-points): 9 s on 16 vCPUs (AMD EPYC).", "r²SCAN single point with band energies (12 atoms, 45 k-points, bands at 30 k-points): 13 s on 4 vCPUs (AMD EPYC).", "Together these used 7.8 vCPU-minutes."]}}